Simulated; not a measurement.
{"formula": "Cs2Rb2TeSe", "space_group": "P4mm", "property": "electric field gradients and quadrupole couplings", "method": {"name": "r²SCAN+rVV10", "program": "dft", "known_error": "In our tests on 74 crystals, 83 quadrupole couplings of various elements lay typically 10% from the measured ones, and within 25% four times in five, though small ones can be far off."}, "notes": ["The gradients are for atoms at rest. Vzz is the tensor's principal value of largest size. A coupling is the size of eQVzz/h, for the isotope's tabulated quadrupole moment Q (Stone, IAEA, INDC(NDS)-0833, 2021).", "Spin–orbit coupling is left out, which can move the gradients at and beside Te. In our tests it moved some heavy elements' by next to nothing, and Bi's in Bi₂Se₃ by over half.", "The remaining notes are on the crystal's structure and ground state.", "The gap in r²SCAN+rVV10 is typically 20 to 30% too narrow, by our tests.", "With spin–orbit coupling a gap in r²SCAN+rVV10 is usually too narrow, so it needn't be nearer the real one than the gap without."], "structure": {"cell": {"a": 5.93, "c": 8.464}, "sites": [["Cs", "2c", 0.5, 0, 0], ["Rb", "2c", 0.5, 0, 0.4738], ["Te", "1a", 0, 0, 0.7222], ["Se", "1b", 0.5, 0.5, 0.2498]], "relaxed_in": "r²SCAN+rVV10", "starting_structure": "a calculated one from the Open Quantum Materials Database"}, "values": {"sites": {"Cs": {"Vzz_1e21_V_per_m2": 3.11, "asymmetry": 0.58, "isotope": "133Cs", "quadrupole_coupling_size_MHz": 0.258, "highest_NQR_line_MHz": 0.053}, "Rb": {"Vzz_1e21_V_per_m2": -1.37, "asymmetry": 0.57, "Vzz_axis": "at right angles to c", "isotope": "87Rb", "quadrupole_coupling_size_MHz": 4.41, "highest_NQR_line_MHz": 2.32}, "Te": {"Vzz_1e21_V_per_m2": 1.86, "asymmetry": 0.0}, "Se": {"Vzz_1e21_V_per_m2": -0.78, "asymmetry": 0.0}}}, "ground_state": {"method": "r²SCAN+rVV10", "program": "dft", "energy_above_hull_meV_per_atom": 42, "magnetic_order": "none"}, "run_times": {"this_property": ["r²SCAN+rVV10 single point with electric field gradients (6 atoms, 150 k-points): 21 s on 4 vCPUs (Intel Xeon)."]}}